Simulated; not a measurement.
{"material": "amorphous SiO₂/largely crystalline HfO₂ with an oxide layer of 50% Li and 50% Lu", "family": "dipole layers between amorphous silica and largely crystalline hafnia", "design": {"dopant": "Li", "codopant": "Lu", "share": 50}, "added_cations_1e14_per_cm2": {"Li": 3.63, "Lu": 3.63}, "method": "Learned potentials made this structure. NEP89 quenched the two films, and PET-MAD relaxed them, and then, with every mass set to 25 u, melted the middle of the stack at 5000 K, held it at 3200 K for 4.5 ps, cooled it to 1400 K in 9 ps and then to 100 K, and relaxed it. r²SCAN at 500 eV (PAW, Γ point, dipole correction) then relaxed it for up to 12 steps, towards 0.12 eV/Å. Atoms tagged 0 stayed where the potentials put them, and those tagged 2 moved as one body. The undoped stacks' and crystalline oxides' values were calculated beforehand in the DFT code, with the same PAW files. A threshold shift is the vacuum step of a blank, which is the same stack with a layer of HfO₂, less this stack's.", "check_against_measurements": "This method missed its check: for six elements, differences between mean shifts were 0.32 V off, where 0.25 was allowed and predicting no change gives 0.44. That supports a large change's direction, and not its size. The other quantities are unchecked. No measured shift was compared for Li. No measured shift was compared for Lu.", "limits": "There is no silicon channel, gate metal or fixed charge, and the layer was put at the interface by hand. The potentials have no explicit long-range electrostatics. PET-MAD's energies favour large dipoles more than r²SCAN's do, so it probably exaggerates differences between layers. The slab's free faces can set its gap. The melt's height is fixed by an assumed volume for each oxide, which the added thickness mostly repeats.", "note": "This is one small glass. Its step scatters from glass to glass by 0.6 to 1.2 V, depending on the layer, so only the mean of many is a prediction. A state's shares are as the DFT code divides it among the atoms, and another division would give other shares.", "zero_of_the_shifts": "The blank only adds HfO₂ to HfO₂, which should shift nothing, yet its vacuum step lies 0.26 ± 0.05 V from that of the stack with no layer, for an unknown cause. So the zero of these shifts is unsure by about that much, and those from the blank were mostly more negative than the measured ones.", "threshold_shift_of_all_cells_V": {"mean": -0.632, "standard_error": 0.084, "cells": 128, "mean_from_the_stack_with_no_layer": -0.367}, "r2SCAN": {"vacuum_step_hafnia_less_silica_eV": -1.111, "slab_gap_eV": 4.051, "highest_filled_state_shares": {"O": 0.91, "Si": 0.02, "Hf": 0.01, "Lu": 0.06, "Li": 0.0}, "lowest_empty_state_shares": {"O": 0.38, "Si": 0.02, "Hf": 0.6, "Lu": 0.0, "Li": 0.0}, "threshold_shift_V": 0.195, "largest_force_left_eV_per_angstrom": 0.061, "dopants": {"Li": {"effective_coordination_number": 3.0, "oxygen_bond_angstrom": 1.967, "share_of_its_oxygens_on_Si": 0.92, "share_of_its_oxygens_on_Hf": 0.38}, "Lu": {"effective_coordination_number": 5.71, "oxygen_bond_angstrom": 2.219, "share_of_its_oxygens_on_Si": 0.7, "share_of_its_oxygens_on_Hf": 0.55}}, "Si_O_Si_bridges": 36, "oxygens_on_one_Si": 25, "O_O_bonds": 0}, "structure_from_the_learned_potentials": {"cell_angstrom": [10.5, 10.5, 29.0], "elements": "O O O O O O O O O O Si O O Si O Si O Si Si Si O O Si O Si Si O O O O O O O O O Si Si Si Si O O O O Si Si Si Si O O O O O O Si O Si Si Si O Si Si O O O Si O O O O O O O O O Hf O O Hf O O O O Hf Hf O Hf Hf O O O O O O O Hf Hf Hf O O O Hf O O O O Hf O O O O O Hf Hf O O O O Hf O O O Hf Hf O O Hf Hf O O O Hf O Hf O O Hf Hf O Hf O Hf O O O O Lu O Li O Li Lu Lu O O O Lu O O Li Li", "tags": "1111110101100110011011001100011111101000000011001010110101000101010000002122121222221111211211111221122111122212122222112121221122222111112122111111111111111111", "positions_angstrom": [[2.471, 3.664, 11.637], [8.65, 10.092, 13.596], [9.933, 9.927, 11.375], [1.58, 0.299, 10.251], [0.364, 4.751, 10.658], [8.454, 2.953, 12.848], [4.453, 9.65, 7.097], [7.554, 2.675, 16.9], [8.537, 1.467, 6.648], [9.063, 6.265, 11.613], [9.708, 6.521, 18.532], [7.376, 3.233, 5.335], [0.946, 4.693, 7.337], [4.324, 2.788, 15.569], [5.91, 10.497, 10.844], [6.876, 3.673, 9.259], [5.668, 2.308, 6.86], [5.572, 10.42, 12.451], [1.881, 4.279, 10.256], [7.638, 4.477, 6.376], [7.866, 4.407, 10.316], [6.923, 2.124, 9.835], [7.037, 1.801, 6.12], [3.736, 7.984, 9.156], [1.956, 3.695, 16.711], [0.109, 10.292, 9.901], [4.227, 7.091, 6.749], [0.634, 2.072, 6.929], [2.06, 8.692, 7.23], [0.162, 1.256, 12.986], [5.378, 1.591, 15.887], [3.007, 5.396, 9.651], [6.143, 1.261, 13.11], [10.106, 6.816, 16.907], [8.545, 5.237, 17.941], [10.15, 5.696, 7.361], [10.18, 10.147, 13.006], [1.544, 3.213, 7.666], [5.978, 0.838, 9.507], [6.539, 0.26, 5.743], [0.088, 8.867, 9.063], [5.784, 6.479, 8.726], [7.687, 3.846, 7.874], [4.573, 2.698, 7.986], [7.647, 8.93, 14.089], [4.338, 6.509, 9.689], [0.469, 8.68, 7.481], [9.09, 5.178, 6.236], [4.781, 6.715, 11.184], [5.279, 3.87, 8.901], [4.054, 9.833, 12.415], [10.352, 9.984, 6.705], [0.564, 9.242, 14.009], [5.724, 8.656, 16.229], [9.738, 0.863, 8.835], [9.822, 2.528, 13.605], [5.798, 6.813, 7.118], [9.303, 5.311, 10.387], [4.536, 1.378, 8.942], [9.944, 0.983, 7.235], [3.575, 8.362, 7.567], [6.377, 9.019, 12.988], [6.461, 5.6, 6.289], [0.326, 3.817, 13.612], [6.073, 9.755, 6.96], [3.306, 2.735, 14.301], [9.519, 5.755, 8.854], [6.605, 8.215, 6.808], [3.15, 3.108, 7.325], [6.627, 10.364, 8.376], [1.504, 2.949, 9.254], [10.481, 7.232, 6.964], [4.555, 1.336, 21.847], [4.729, 8.057, 15.085], [1.053, 8.057, 23.237], [1.05, 9.311, 21.654], [9.194, 2.108, 15.054], [6.301, 5.472, 22.137], [0.925, 9.345, 17.317], [1.055, 6.585, 21.849], [6.301, 4.098, 23.607], [8.049, 9.313, 21.654], [9.802, 5.474, 22.137], [4.554, 2.805, 23.239], [0.722, 2.761, 16.456], [0.952, 9.386, 19.254], [6.34, 1.278, 17.763], [6.234, 8.359, 19.677], [8.052, 6.588, 21.847], [8.545, 4.676, 15.23], [3.413, 2.958, 16.998], [1.056, 4.059, 21.657], [3.888, 7.75, 19.086], [6.364, 0.253, 20.033], [2.319, 4.383, 13.58], [2.518, 6.44, 18.51], [4.225, 3.285, 19.33], [2.804, 1.658, 23.664], [2.802, 4.098, 23.615], [0.819, 6.493, 14.279], [7.997, 4.021, 19.51], [9.798, 1.659, 23.664], [2.804, 6.909, 23.665], [6.505, 5.412, 20.016], [2.432, 2.524, 19.62], [9.31, 3.484, 16.629], [1.412, 4.669, 17.934], [6.302, 9.349, 23.612], [8.053, 1.341, 21.838], [4.552, 6.587, 21.845], [9.839, 10.33, 19.966], [9.8, 0.223, 22.138], [5.688, 6.724, 18.808], [6.301, 6.906, 23.664], [9.802, 6.909, 23.663], [4.558, 9.312, 21.652], [4.55, 4.06, 21.656], [2.802, 0.223, 22.137], [0.775, 7.304, 19.116], [9.658, 2.967, 18.918], [1.051, 1.336, 21.854], [0.913, 3.703, 19.677], [4.554, 8.057, 23.237], [6.167, 7.163, 16.888], [2.803, 9.35, 23.606], [8.052, 2.807, 23.233], [4.611, 9.776, 19.443], [4.521, 1.33, 18.756], [8.052, 4.065, 21.651], [6.307, 1.656, 23.662], [8.052, 8.057, 23.238], [9.801, 4.1, 23.608], [6.305, 0.22, 22.136], [2.67, 5.118, 20.071], [2.534, 7.141, 16.594], [0.853, 7.918, 15.717], [7.994, 9.479, 19.5], [9.878, 5.398, 19.93], [1.052, 2.808, 23.241], [2.683, 10.178, 19.921], [2.803, 5.47, 22.142], [9.797, 9.35, 23.609], [7.843, 0.041, 17.883], [6.336, 2.956, 19.143], [4.324, 5.246, 18.075], [9.486, 5.81, 13.607], [8.25, 7.469, 14.321], [8.169, 6.374, 16.181], [8.704, 7.702, 18.962], [7.474, 1.932, 11.724], [4.448, 7.768, 12.921], [4.241, 5.985, 15.721], [6.954, 9.405, 15.493], [5.205, 9.646, 17.412], [3.614, 5.913, 13.647], [7.074, 2.67, 14.641], [5.331, 4.063, 15.309], [2.393, 4.753, 15.604], [3.139, 9.915, 10.605], [1.685, 1.717, 11.47]]}, "structure_after_r2SCAN": {"cell_angstrom": [10.5, 10.5, 29.0], "elements": "O O O O O O O O O O Si O O Si O Si O Si Si Si O O Si O Si Si O O O O O O O O O Si Si Si Si O O O O Si Si Si Si O O O O O O Si O Si Si Si O Si Si O O O Si O O O O O O O O O Hf O O Hf O O O O Hf Hf O Hf Hf O O O O O O O Hf Hf Hf O O O Hf O O O O Hf O O O O O Hf Hf O O O O Hf O O O Hf Hf O O Hf Hf O O O Hf O Hf O O Hf Hf O Hf O Hf O O O O Lu O Li O Li Lu Lu O O O Lu O O Li Li", "tags": "1111110101100110011011001100011111101000000011001010110101000101010000002122121222221111211211111221122111122212122222112121221122222111112122111111111111111111", "positions_angstrom": [[2.322, 3.642, 11.683], [8.23, 10.018, 13.46], [9.657, 9.9, 11.293], [1.412, 0.325, 10.4], [0.333, 4.794, 10.689], [7.957, 2.9, 12.778], [4.453, 9.65, 7.097], [6.956, 2.691, 16.832], [8.537, 1.467, 6.648], [8.957, 6.335, 11.546], [9.078, 6.516, 18.388], [7.376, 3.233, 5.335], [0.946, 4.693, 7.337], [3.726, 2.805, 15.431], [5.912, 10.52, 10.858], [6.876, 3.673, 9.259], [5.668, 2.308, 6.86], [5.262, 10.384, 12.362], [1.838, 4.258, 10.27], [7.638, 4.477, 6.376], [7.85, 4.424, 10.303], [6.919, 2.121, 9.822], [7.037, 1.801, 6.12], [3.736, 7.984, 9.156], [1.383, 3.697, 16.564], [-0.004, 10.289, 9.919], [4.227, 7.091, 6.749], [0.634, 2.072, 6.929], [2.06, 8.692, 7.23], [-0.301, 1.216, 12.998], [4.787, 1.62, 15.758], [2.98, 5.376, 9.653], [5.714, 1.211, 13.109], [9.551, 6.725, 16.779], [7.868, 5.264, 17.805], [10.15, 5.696, 7.361], [9.779, 10.106, 12.926], [1.544, 3.213, 7.666], [5.978, 0.838, 9.507], [6.539, 0.26, 5.743], [0.088, 8.867, 9.063], [5.784, 6.479, 8.726], [7.687, 3.846, 7.874], [4.573, 2.698, 7.986], [7.222, 8.894, 14.024], [4.324, 6.484, 9.682], [0.469, 8.68, 7.481], [9.09, 5.178, 6.236], [4.746, 6.661, 11.189], [5.279, 3.87, 8.901], [3.749, 9.861, 12.141], [10.352, 9.984, 6.705], [0.149, 9.184, 13.92], [5.192, 8.68, 16.08], [9.738, 0.863, 8.835], [9.305, 2.471, 13.563], [5.798, 6.813, 7.118], [9.268, 5.335, 10.375], [4.536, 1.378, 8.942], [9.944, 0.983, 7.235], [3.575, 8.362, 7.567], [5.97, 8.956, 12.921], [6.461, 5.6, 6.289], [-0.217, 3.779, 13.525], [6.073, 9.755, 6.96], [2.662, 2.75, 14.219], [9.519, 5.755, 8.854], [6.605, 8.215, 6.808], [3.15, 3.108, 7.325], [6.627, 10.364, 8.376], [1.504, 2.949, 9.254], [10.481, 7.232, 6.964], [3.873, 1.333, 21.678], [4.205, 8.117, 14.915], [0.371, 8.054, 23.068], [0.368, 9.308, 21.485], [8.629, 2.066, 15.002], [5.62, 5.47, 21.967], [0.276, 9.292, 17.16], [0.373, 6.583, 21.68], [5.619, 4.095, 23.438], [7.367, 9.31, 21.485], [9.12, 5.471, 21.968], [3.873, 2.803, 23.069], [0.171, 2.74, 16.31], [0.275, 9.392, 19.097], [5.71, 1.267, 17.636], [5.578, 8.361, 19.525], [7.37, 6.586, 21.678], [7.93, 4.615, 15.129], [2.845, 2.984, 16.904], [0.374, 4.057, 21.488], [3.243, 7.762, 18.915], [5.699, 0.258, 19.856], [1.719, 4.515, 13.482], [1.875, 6.453, 18.34], [3.547, 3.244, 19.105], [2.122, 1.655, 23.495], [2.12, 4.096, 23.446], [0.323, 6.365, 14.163], [7.307, 4.023, 19.327], [9.116, 1.656, 23.495], [2.122, 6.906, 23.496], [5.855, 5.422, 19.854], [1.76, 2.507, 19.47], [8.744, 3.44, 16.545], [0.789, 4.668, 17.762], [5.62, 9.346, 23.443], [7.371, 1.338, 21.669], [3.871, 6.585, 21.676], [9.17, 10.341, 19.811], [9.118, 0.22, 21.968], [5.047, 6.731, 18.648], [5.619, 6.904, 23.494], [9.12, 6.906, 23.494], [3.877, 9.309, 21.483], [3.868, 4.058, 21.487], [2.12, 0.22, 21.968], [0.147, 7.311, 19.0], [9.016, 2.99, 18.755], [0.37, 1.333, 21.685], [0.277, 3.715, 19.514], [3.872, 8.054, 23.067], [5.568, 7.174, 16.741], [2.121, 9.347, 23.436], [7.371, 2.804, 23.064], [3.937, 9.77, 19.272], [3.848, 1.298, 18.581], [7.371, 4.062, 21.482], [5.625, 1.653, 23.492], [7.37, 8.055, 23.069], [9.119, 4.098, 23.439], [5.623, 0.218, 21.967], [1.991, 5.125, 19.898], [1.97, 7.169, 16.428], [0.285, 7.882, 15.594], [7.335, 9.474, 19.34], [9.223, 5.41, 19.769], [0.371, 2.806, 23.072], [2.005, 10.166, 19.754], [2.122, 5.468, 21.972], [9.116, 9.348, 23.44], [7.223, 0.051, 17.735], [5.641, 2.958, 18.997], [3.683, 5.292, 17.908], [8.961, 5.733, 13.532], [7.842, 7.446, 14.291], [7.577, 6.32, 16.073], [8.096, 7.733, 18.769], [7.146, 1.673, 11.761], [4.003, 7.778, 12.766], [3.703, 6.03, 15.594], [6.484, 9.376, 15.399], [4.619, 9.66, 17.24], [3.064, 6.012, 13.515], [6.522, 2.742, 14.558], [4.728, 4.088, 15.179], [1.885, 4.77, 15.498], [2.985, 9.985, 10.391], [1.645, 1.624, 11.776]]}, "run_times": ["melt and quench of 2 cells with the learned potential PET-MAD, 64 runs (160 atoms): 1,886 to 5,383 s each on 4 vCPUs (AMD EPYC, Intel Xeon).", "r²SCAN relaxation, 128 runs (160 atoms): 102 to 1,441 s each on 16 vCPUs (AMD EPYC, Intel Xeon).", "HSE06 single point, 4 runs (160 atoms): 375 to 519 s each on 16 vCPUs (AMD EPYC)."]}